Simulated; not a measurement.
{"formula": "BaSrSiSe4", "space_group": "P2_1/m", "property": "lattice thermal conductivity", "of": {"temperature_K": 300}, "method": {"name": "harmonic phonons by finite displacements in r²SCAN+rVV10", "program": "Our DFT code for the forces and phonopy 4.13 for the interpolation, with our own scripts for the force constants and sums", "known_error": "In our tests of r²SCAN, 11 of 136 crystals with a measured structure had an imaginary mode, and in 7 crystals whose lowest mode was at 20i to 73i cm⁻¹, VASP's lay within 9 cm⁻¹ of it."}, "notes": ["The remaining notes are on the crystal's structure and ground state.", "The gap in r²SCAN+rVV10 is typically 20 to 30% too narrow, by our tests."], "caution": "Some of these results are doubtful; see the notes after them.", "values": {"conductivity_W_per_m_K": null}, "structure": {"cell": {"a": 6.903, "b": 6.992, "c": 8.829, "beta": 108.43}, "sites": [["Ba", "2e", 0.2241, 0.25, 0.4274], ["Sr", "2e", 0.2742, 0.25, 0.9484], ["Si", "2e", 0.7114, 0.25, 0.8029], ["Se", "2e", 0.8896, 0.25, 0.0659], ["Se", "2e", 0.9048, 0.25, 0.6362], ["Se", "4f", 0.5025, 0.0041, 0.2525]], "relaxed_in": "r²SCAN+rVV10", "starting_structure": "a calculated one from the Alexandria database"}, "ground_state": {"method": "r²SCAN+rVV10", "program": "our DFT code", "energy_above_hull_meV_per_atom": 0, "magnetic_order": "none"}, "notes_on_the_results": {"notes": ["No conductivity was calculated, since the Boltzmann equation needs every phonon to be real.", "There are imaginary modes at 4 of the 8 wavevectors that were calculated. The lowest calculated mode is 18i cm⁻¹ at Γ. It has 72% of its kinetic energy on Se and 22% on Sr, and moves the atoms mostly along b. Se moves furthest. So the crystal would probably distort at 0 K, unless zero-point motion prevents it. Heat can make such a structure stable, which harmonic phonons can't show."]}, "run_times": {"this_property": ["Our DFT code, r²SCAN+rVV10 single point (14 atoms, 48 k-points): 29 s on 4 vCPUs (AMD EPYC).", "Our DFT code, r²SCAN+rVV10 single point, 109 runs: from 8 s (14 atoms, 48 k-points) to 32 s (28 atoms, 24 k-points) on 16 vCPUs (AMD EPYC), summing to 39 min.", "Our DFT code, r²SCAN DFPT permittivity and Born charges with their ground state (14 atoms, 36 k-points, 120-point k-mesh for the density and further k-points of its own for the field's response): 95 s on 16 vCPUs (AMD EPYC).", "phonopy, phonon spectrum and thermal properties from given force constants (14 atoms): 3 s on 4 vCPUs (AMD EPYC).", "phonopy, phonon density of states from given force constants (14 atoms): 2 s on 4 vCPUs (AMD EPYC).", "Together these used 11 vCPU-hours."]}}